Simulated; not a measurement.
{"formula": "Cs2AgF8", "space_group": "C2/m", "property": "Bader charges", "method": {"name": "r²SCAN, with Bader's analysis of the density", "program": "our DFT code", "known_error": "In our tests on over 100 crystals, our DFT code's and VASP's mean charges of an element differed by 0.01 e in the median, and by about 0.3 e at most, in perchlorates, where our DFT code's match a calculation with all the electrons."}, "notes": ["Sites are numbered by element in the order of the structure's list, and are given only where an element's atoms differ by 0.05 e or more.", "A Bader charge is not an oxidation state: in a salt it's usually smaller, and in an alloy it also counts how the atoms share the space.", "Our own script averages the atoms' charges, and gives any maximum of the density on a bond between two like atoms of a non-metal or metalloid to those atoms.", "The remaining notes are on the crystal's structure and ground state.", "Where the moments lie on non-metals, the gap in r²SCAN can be far narrower than a hybrid functional's.", "r²SCAN can choose the wrong magnetic order, or give one to a crystal that really has none."], "caution": "The crystal's structure or ground state is in some doubt; see the notes after the results.", "structure": {"cell": {"a": 10.777, "b": 7.439, "c": 5.625, "beta": 105.82}, "sites": [["Cs", "4i", 0.3195, 0, 0.7804], ["Ag", "2a", 0, 0, 0], ["F", "4i", 0.1699, 0, 0.2187], ["F", "4i", 0.4264, 0, 0.356], ["F", "8j", 0.0525, 0.1852, 0.8137]], "relaxed_in": "r²SCAN", "starting_structure": "a calculated one from the Alexandria database"}, "values": {"mean_charges_e": {"Cs": 0.95, "Ag": 1.94, "F": -0.48}, "charges_of_unlike_sites_e": {"F1": -0.53, "F2": -0.37, "F3": -0.51}, "mean_basin_volumes_Å3": {"Cs": 36.4, "Ag": 9.9, "F": 15.9}}, "ground_state": {"method": "r²SCAN", "program": "our DFT code", "energy_above_hull_meV_per_atom": 47, "magnetic_order": "ferromagnetic", "kind_of_order_is_decided_in_this_method": false}, "notes_on_the_results": {"notes": ["The basins leave out 3% of the cell, where the density is under 0.001 electrons per bohr³.", "The remaining notes are on the crystal's structure and ground state.", "Started from a learned potential's guess instead, DFT relaxes the crystal into another form, with space group I4/mmm and 18.69 Å³ per atom, which is 35 meV per atom lower.", "Another structure of this formula, one from Alexandria in space group C2/m too but with its atoms arranged differently, lies 35 meV per atom below the crystal.", "The magnetic order is undecided, since the lowest states are too close to rank with confidence.", "The gap depends on the order: in r²SCAN and on the same k-points, another state, with opposed spins and no net moment, has a gap that is 0.13 eV wider."]}, "run_times": {"this_property": ["Our DFT code, r²SCAN single point with Bader charges (11 atoms, 252 k-points, spin-polarised): 47 s on 16 vCPUs (Intel Xeon)."]}}